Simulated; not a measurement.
{"formula": "ScRhSi", "space_group": "Pnma", "property": "phonon spectrum", "method": {"name": "harmonic phonons by finite displacements in r²SCAN", "program": "The DFT code for the forces and phonopy 4.13 for the interpolation, with our own scripts for the force constants and sums", "known_error": "In our tests on crystals that r²SCAN makes metals without moments, the entropy at 298 K was typically 2% from the measured one and at worst 13% too low (13 crystals), the highest optical frequency at Γ, without any longitudinal shift, typically 4% and at worst 14% (14), and the zone's boundary wasn't tested."}, "notes": ["The force constants are from frozen waves at 10 distinct wavevectors, on a superlattice that is at least 13 Å across.", "The electrons are smeared by 0.15 eV, which weakens any anomaly that comes from the Fermi surface.", "The sums over the modes are given whether or not the crystal survives to each temperature, and leave out anharmonicity, thermal expansion and the electrons' part.", "The k-points can move a metal's low modes far: in our tests a denser mesh raised one by half in one metal, and made a large imaginary one real in another.", "An instability that the Fermi surface causes between the calculated wavevectors could be missed, as could a weak one to a uniform strain.", "The Debye temperature is that of a Debye spectrum with the same mean frequency, and can lie far from the usual one, which rests on the sound waves.", "The dispersion's lines are in the reciprocal axes of the conventional cell, and run from Γ up to the wave that doubles the primitive cell. A point with * is interpolated, which is least sure for the lowest branches, and can make a real mode imaginary.", "Wavevectors q are in the reciprocal axes of the conventional cell."], "caution": "The crystal's structure or ground state is in some doubt; see the notes after the results.", "structure": {"cell": {"a": 6.513, "b": 4.059, "c": 7.219}, "sites": [["Sc", "4c", 0.0075, 0.25, 0.1905], ["Rh", "4c", 0.1556, 0.25, 0.5636], ["Si", "4c", 0.2872, 0.25, 0.8866]], "relaxed_in": "r²SCAN", "starting_structure": "a calculated one from the Materials Project"}, "values": {"has_imaginary_modes": false, "highest_frequency_cm-1": 402, "optical_frequencies_at_gamma_cm-1": [122, 130, 135, 141, 151, 152, 154, 158, 173, 177, 180, 190, 192, 193, 202, 202, 207, 212, 221, 251, 252, 297, 304, 323, 325, 334, 335, 352, 354, 358, 370, 377, 384], "frequencies_at_zone_boundary_cm-1": {"q = (0, 0, 1/2)": [81, 81, 87, 87, 127, 127, 137, 137, 151, 151, 168, 168, 179, 179, 192, 192, 193, 193, 196, 196, 217, 217, 248, 248, 308, 308, 315, 315, 331, 331, 353, 353, 363, 363, 377, 377], "q = (1/2, 0, 0)": [84, 84, 89, 89, 118, 118, 142, 142, 152, 152, 164, 164, 183, 183, 189, 189, 203, 203, 207, 207, 219, 219, 229, 229, 301, 301, 320, 320, 334, 334, 361, 361, 364, 364, 370, 370], "q = (1/2, 0, 1/2)": [89, 89, 100, 100, 123, 123, 143, 143, 154, 154, 154, 154, 175, 175, 187, 187, 197, 197, 212, 212, 220, 220, 229, 229, 308, 308, 312, 312, 331, 331, 353, 353, 364, 364, 367, 367], "q = (0, 1/2, 0)": [91, 91, 131, 131, 134, 134, 141, 141, 153, 153, 169, 169, 177, 177, 182, 182, 196, 196, 203, 203, 214, 214, 233, 233, 309, 309, 317, 317, 335, 335, 354, 354, 373, 373, 402, 402], "q = (0, 1/2, 1/2)": [109, 109, 123, 123, 136, 136, 145, 145, 149, 149, 164, 164, 179, 179, 181, 181, 198, 198, 201, 201, 222, 222, 231, 231, 306, 306, 314, 314, 335, 335, 353, 353, 374, 374, 401, 401], "q = (1/2, 1/2, 0)": [125, 125, 125, 125, 142, 142, 142, 142, 159, 159, 159, 159, 180, 180, 180, 180, 197, 197, 197, 197, 220, 220, 220, 220, 306, 306, 306, 306, 346, 346, 346, 346, 392, 392, 392, 392], "q = (1/2, 1/2, 1/2)": [126, 126, 126, 126, 142, 142, 142, 142, 156, 156, 156, 156, 184, 184, 184, 184, 200, 200, 200, 200, 214, 214, 214, 214, 305, 305, 305, 305, 346, 346, 346, 346, 392, 392, 392, 392]}, "dispersion_cm-1": {"(ζ, 0, 0)": {"ζ = 0": [0, 0, 0, 122, 130, 135, 141, 151, 152, 154, 158, 173, 177, 180, 190, 192, 193, 202, 203, 207, 212, 221, 251, 252, 297, 304, 323, 325, 334, 335, 352, 354, 358, 370, 377, 384], "ζ = 1/4*": [46, 49, 76, 113, 117, 132, 136, 147, 151, 153, 165, 170, 175, 183, 189, 195, 197, 200, 203, 207, 216, 217, 239, 248, 299, 303, 320, 322, 335, 336, 354, 357, 361, 369, 372, 380], "ζ = 1/2": [84, 84, 89, 89, 118, 118, 142, 142, 152, 152, 164, 164, 183, 183, 189, 189, 203, 203, 207, 207, 219, 219, 229, 229, 301, 301, 320, 320, 334, 334, 361, 361, 364, 364, 370, 370]}, "(0, ζ, 0)": {"ζ = 0": [0, 0, 0, 122, 130, 135, 141, 151, 152, 154, 158, 173, 177, 180, 190, 192, 193, 202, 203, 207, 212, 221, 251, 252, 297, 304, 323, 325, 334, 335, 352, 354, 358, 370, 377, 384], "ζ = 1/4*": [75, 81, 117, 117, 124, 135, 142, 149, 155, 157, 159, 162, 175, 175, 181, 189, 191, 199, 202, 203, 220, 223, 231, 232, 303, 304, 322, 324, 333, 338, 341, 363, 374, 383, 385, 386], "ζ = 1/2": [91, 91, 131, 131, 134, 134, 141, 141, 153, 153, 169, 169, 177, 177, 182, 182, 196, 196, 203, 203, 214, 214, 233, 233, 309, 309, 317, 317, 335, 335, 354, 354, 373, 373, 402, 402]}, "(0, 0, ζ)": {"ζ = 0": [0, 0, 0, 122, 130, 135, 141, 151, 152, 154, 158, 173, 177, 180, 190, 192, 193, 202, 203, 207, 212, 221, 251, 252, 297, 304, 323, 325, 334, 335, 352, 354, 358, 370, 377, 384], "ζ = 1/4*": [40, 45, 71, 115, 118, 128, 144, 146, 153, 153, 167, 168, 175, 180, 191, 192, 194, 199, 199, 205, 211, 220, 249, 250, 298, 307, 319, 322, 332, 333, 352, 356, 358, 371, 372, 382], "ζ = 1/2": [81, 81, 87, 87, 127, 127, 137, 137, 151, 151, 168, 168, 179, 179, 192, 192, 193, 193, 196, 196, 217, 217, 248, 248, 308, 308, 315, 315, 331, 331, 353, 353, 363, 363, 377, 377]}}, "density_of_states": {"bin_width_cm-1": 25, "percent_of_modes": [0, 0, 1, 3, 6, 11, 14, 14, 12, 5, 0, 0, 11, 8, 7, 7, 0]}, "mean_frequency_cm-1": 226, "mean_frequency_by_element_cm-1": {"Sc": 206, "Rh": 159, "Si": 314}, "debye_temperature_of_the_mean_frequency_K": 434, "widest_gap_cm-1": 44, "branch_groups": [{"branches": 24, "range_cm-1": [0, 253], "kinetic_energy_percent": {"Rh": 48, "Sc": 44}}, {"branches": 12, "range_cm-1": [297, 402], "kinetic_energy_percent": {"Si": 84, "Sc": 11}}], "zero_point_energy_meV_per_atom": 42.1, "vibrational_free_energy_meV_per_atom": {"50 K": 42, "100 K": 40, "200 K": 27, "298 K": 4, "600 K": -106, "1000 K": -312}, "vibrational_entropy_J_per_K_mol_atoms": {"50 K": 1.4, "100 K": 6.7, "200 K": 17.9, "298 K": 26.3, "600 K": 42.8, "1000 K": 55.3}, "isochoric_heat_capacity_J_per_K_mol_atoms": {"50 K": 3.9, "100 K": 12.0, "200 K": 19.8, "298 K": 22.3, "600 K": 24.2, "1000 K": 24.7}, "isochoric_specific_heat_at_298_K_J_per_g_K": 0.381, "mean_on_site_force_constant_N_per_m": {"Sc": 122, "Rh": 171, "Si": 173}, "rms_displacement_along_one_axis_at_298_K_Å": {"Sc": 0.075, "Rh": 0.064, "Si": 0.071}, "rms_displacement_along_one_axis_at_0_K_Å": {"Sc": 0.045, "Rh": 0.034, "Si": 0.047}, "rms_displacement_by_axis_at_298_K_Å": {"Sc": {"a": 0.075, "b": 0.077, "c": 0.074}, "Rh": {"a": 0.065, "b": 0.062, "c": 0.066}, "Si": {"a": 0.07, "b": 0.065, "c": 0.078}}}, "ground_state": {"method": "r²SCAN", "program": "dft", "energy_above_hull_meV_per_atom": 0, "magnetic_order": "none"}, "notes_on_the_results": {"notes": ["The zone's boundary is listed only where a wave doubles the cell. The softest mode there has 62% of its kinetic energy on Rh, 23% on Sc and 16% on Si, and moves the atoms mostly along a.", "The remaining notes are on the crystal's structure and ground state.", "Learned potentials relaxed some other structures of this formula and put them higher, and DFT didn't calculate them, so one may still be lower."]}, "run_times": {"this_property": ["r²SCAN single point, 69 runs: from 12 s (12 atoms, 512 k-points) to 2.8 min (48 atoms, 128 k-points) on 16 vCPUs, summing to 91 min.", "phonopy, phonon spectrum and thermal properties from given force constants (12 atoms): 2 s on 4 vCPUs (AMD EPYC).", "phonopy, phonon density of states from given force constants (12 atoms): 2 s on 4 vCPUs (AMD EPYC).", "phonopy, phonon dispersion from given force constants (12 atoms): 2 s on 4 vCPUs (AMD EPYC).", "Together these used 24 vCPU-hours."]}}